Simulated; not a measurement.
{"formula": "Ba3TaP4", "space_group": "Pnma", "property": "electric field gradients and quadrupole couplings", "method": {"name": "r²SCAN+rVV10", "program": "dft", "known_error": "In our tests on 74 crystals, 83 quadrupole couplings of various elements lay typically 10% from the measured ones, and within 25% four times in five, though small ones can be far off."}, "notes": ["The gradients are for atoms at rest. Vzz is the tensor's principal value of largest size. A coupling is the size of eQVzz/h, for the isotope's tabulated quadrupole moment Q (Stone, IAEA, INDC(NDS)-0833, 2021). A site's number counts its element's sites in the structure's order.", "Spin–orbit coupling is left out, which can move the gradients at and beside Ta. In our tests it moved some heavy elements' by next to nothing, and Bi's in Bi₂Se₃ by over half."], "caution": "Some of these results are doubtful; see the notes after them.", "structure": {"cell": {"a": 8.869, "b": 10.613, "c": 9.811}, "sites": [["Ba", "4c", 0.1547, 0.25, 0.0816], ["Ba", "8d", 0.0476, 0.5449, 0.3088], ["Ta", "4c", 0.2555, 0.25, 0.5253], ["P", "4c", 0.0183, 0.25, 0.4156], ["P", "4c", 0.2035, 0.25, 0.7581], ["P", "8d", 0.1292, 0.5465, 0.9841]], "relaxed_in": "r²SCAN+rVV10", "starting_structure": "a calculated one from the Alexandria database"}, "values": {"sites": {"Ba1": {"Vzz_1e21_V_per_m2": -7.33, "asymmetry": 0.38, "Vzz_axis": "towards a neighbouring P", "isotope": "137Ba", "quadrupole_coupling_size_MHz": 41.8, "highest_NQR_line_MHz": 21.4}, "Ba2": {"Vzz_1e21_V_per_m2": 6.66, "asymmetry": 0.84, "Vzz_axis": "at 75° to its shortest bond (to P)", "isotope": "137Ba", "quadrupole_coupling_size_MHz": 38.0, "highest_NQR_line_MHz": 21.1}, "Ta": {"Vzz_1e21_V_per_m2": 13.2, "asymmetry": 0.61, "isotope": "181Ta", "quadrupole_coupling_size_MHz": 1008, "highest_NQR_line_MHz": 208}, "P1": {"Vzz_1e21_V_per_m2": -4.61, "asymmetry": 0.09}, "P2": {"Vzz_1e21_V_per_m2": -3.41, "asymmetry": 0.21}, "P3": {"Vzz_1e21_V_per_m2": 8.51, "asymmetry": 0.45}}}, "ground_state": {"method": "r²SCAN+rVV10", "program": "dft", "energy_above_hull_meV_per_atom": 47, "magnetic_order": "none"}, "notes_on_the_results": {"notes": ["At Ta, P1, P2 and P3, a coarser mesh of k-points may change the gradient by up to a quarter, or by 0.04 × 10²¹ V/m² where it is small.", "Where the asymmetry is near 1, Vzz's sign and axis say little."]}, "run_times": {"this_property": ["r²SCAN+rVV10 single point with electric field gradients, 2 runs (32 atoms): 30 s (72 k-points) and 33 s (120 k-points) on 16 vCPUs (AMD EPYC)."]}}